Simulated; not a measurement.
{"formula": "La6Ir3As", "space_group": "P2_1/m", "property": "Bader charges", "method": {"name": "r²SCAN, with Bader's analysis of the density", "program": "our DFT code", "known_error": "In our tests on over 100 crystals, our DFT code's and VASP's mean charges of an element differed by 0.01 e in the median, and by about 0.3 e at most, in perchlorates, where our DFT code's match a calculation with all the electrons."}, "notes": ["Sites are numbered by element in the order of the structure's list, and are given only where an element's atoms differ by 0.05 e or more.", "A Bader charge is not an oxidation state: in a salt it's usually smaller, and in an alloy it also counts how the atoms share the space.", "Our own script averages the atoms' charges, and gives any maximum of the density on a bond between two like atoms of a non-metal or metalloid to those atoms.", "Electrons between the atoms, as in an electride, count as an atom's unless the density has a maximum there.", "The values leave out spin–orbit coupling."], "structure": {"cell": {"a": 11.993, "b": 4.262, "c": 12.157, "beta": 108.14}, "sites": [["La", "2e", 0.0408, 0.25, 0.3972], ["La", "2e", 0.1036, 0.25, 0.9416], ["La", "2e", 0.3749, 0.25, 0.544], ["La", "2e", 0.5794, 0.25, 0.9069], ["La", "2e", 0.7156, 0.25, 0.2368], ["La", "2e", 0.7762, 0.25, 0.7367], ["Ir", "2e", 0.0527, 0.25, 0.1671], ["Ir", "2e", 0.3442, 0.25, 0.9172], ["Ir", "2e", 0.8072, 0.25, 0.5016], ["As", "2e", 0.4461, 0.25, 0.3113]], "relaxed_in": "r²SCAN", "starting_structure": "a calculated one from the Alexandria database"}, "values": {"mean_charges_e": {"La": 1.31, "Ir": -2.04, "As": -1.75}, "charges_of_unlike_sites_e": {"La1": 1.18, "La2": 1.32, "La3": 1.45, "La4": 1.33, "La5": 1.26, "La6": 1.33, "Ir1": -2.0, "Ir2": -2.04, "Ir3": -2.08}, "mean_basin_volumes_Å3": {"La": 25.5, "Ir": 35.2, "As": 36.6}}, "ground_state": {"method": "r²SCAN", "program": "our DFT code", "energy_above_hull_meV_per_atom": 26, "magnetic_order": "none"}, "run_times": {"this_property": ["Our DFT code, r²SCAN single point with Bader charges (20 atoms, 144 k-points): 37 s on 16 vCPUs (Intel Xeon)."]}}